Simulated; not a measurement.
{"formula": "CaRuF6", "space_group": "P312", "property": "altermagnetism and spin splitting", "method": {"name": "r²SCAN", "program": "dft", "known_error": "Its classing of a given order agreed with a second analysis for all 137 antiferromagnets in our tests, so it is as sure as the calculated order and structure."}, "notes": ["These values belong to the calculated collinear order, which may well not be the real one, and another order would have others.", "In the calculated order, spins are opposed in half of the Ru–Ru pairs at 5.04 Å and in 2/3 at 5.15 Å. The real crystal's pattern can be another.", "The remaining notes are on the crystal's structure and ground state.", "r²SCAN can choose the wrong magnetic order, or give one to a crystal that really has none."], "caution": "The crystal's structure or ground state is in some doubt; see the notes after the results.", "structure": {"cell": {"a": 5.152, "c": 5.043}, "sites": [["Ca", "1a", 0, 0, 0], ["Ru", "1d", "1/3", "2/3", 0.5], ["F", "6l", 0.0351, 0.366, 0.2721]], "relaxed_in": "r²SCAN", "starting_structure": "a calculated one from the Alexandria database"}, "values": {"is_altermagnet": false, "largest_spin_moment_within_a_sphere_μB": 1.19}, "ground_state": {"method": "r²SCAN", "program": "dft", "energy_above_hull_meV_per_atom": 0, "magnetic_order": "antiferromagnetic", "kind_of_order_is_decided_in_this_method": false}, "notes_on_the_results": {"notes": ["It isn't an altermagnet, since a translation takes one spin's atoms to the other's, which makes the two spins' bands the same at every k-point. None of the orders that were searched is one.", "The remaining notes are on the crystal's structure and ground state.", "The magnetic order is undecided, since the lowest states are too close to rank with confidence.", "In its magnetic order, a distortion strains the crystal by up to 0.9% and shifts atoms by up to 0.03 Å, which is averaged out in the structure that is given.", "Without a U, the gap in r²SCAN of a compound with moments on an open d shell can be several times too narrow.", "The ground state leaves out spin–orbit coupling, which is strong on Ru, and can change or remove the moments, and with them the order and any gap."]}}